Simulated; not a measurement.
{"formula": "YPaS4", "space_group": "C2/m", "property": "relaxed structure and formation energy", "method": {"name": "r²SCAN+rVV10", "program": "dft", "known_error": "On compounds of Pa to Cm in our tests, with or without rVV10, it missed over 50 measured formation enthalpies by 0.07 to 0.08 eV per atom and 147 volumes by 2.2% on average. Its competing phases and elements may have used any of our builds. Put on one zero, their energies agreed within 0.13 meV per atom in nine of ten, but about one magnetic run in fifty ended in another state."}, "notes": ["A learned potential took the relaxation's first steps, and DFT finished it. No distortion of lower symmetry was looked for, except any that an order of spins or orbitals brings, so the crystal may be unstable against one.", "The values with spin–orbit coupling rest on a further run, with no atom moved. All the others leave it out. With Pa to Cm we haven't tested the coupling's effect on the formation energy against measurement, and it can differ much between functionals and between programs.", "The hull is built from a list of measured and predicted phases of these elements, in the same method. Most of those were relaxed by a learned potential and then loosely by DFT, which in a few left the potential's cell as it was.", "In our tests the cohesive energies of 22 transition metals missed by 0.4 eV per atom on average, and a compound carries its elements' errors in proportion.", "In our tests the cohesive energies of Th to Cm missed by up to 1 eV per atom.", "A label such as S1 counts that element's sites, in the structure's order.", "Our list of phases has no other structure of this formula, so none was compared.", "Few compounds of Pa have been made, so a missing competing phase is likelier than usual.", "Protactinium has no stable isotope, so this crystal is radioactive.", "The gap in r²SCAN+rVV10 is typically 20 to 30% too narrow, by our tests.", "With spin–orbit coupling a gap in r²SCAN+rVV10 is usually too narrow, so it needn't be nearer the real one than the gap without."], "structure": {"cell": {"a": 13.588, "b": 4.046, "c": 6.868, "beta": 121.12}, "sites": [["Y", "2a", 0, 0, 0], ["Pa", "2d", 0, 0.5, 0.5], ["S", "4i", 0.1202, 0, 0.7772], ["S", "4i", 0.3824, 0, 0.7013]], "relaxed_in": "r²SCAN+rVV10", "before_relaxation": {"source": "a calculated one from the Alexandria database", "space_group": "C2/m", "cell": {"a": 14.826, "b": 4.072, "c": 6.912, "beta": 116.8}, "sites": [["Y", "2a", 0, 0, 0], ["Pa", "2d", 0, 0.5, 0.5], ["S", "4i", 0.1051, 0, 0.7552], ["S", "4i", 0.3964, 0, 0.7208]]}}, "values": {"formation_energy_eV_per_atom": -1.995, "energy_above_hull_meV_per_atom": 53, "cohesive_energy_eV_per_atom": 5.91, "band_gap_eV": 1.61, "gap_is_direct": true, "least_direct_gap_eV": 1.61, "density_g_per_cm3": 4.61, "volume_Å3_per_atom": 26.93, "magnetic_order": "none", "formation_energy_with_spin_orbit_eV_per_atom": -2.006, "band_gap_with_spin_orbit_eV": 1.44, "least_direct_gap_with_spin_orbit_eV": 1.49, "dimensions_of_bonding": 2, "is_polar": false, "nearest_neighbours_Å": {"Pa–S": 2.6, "Y–S": 2.73}, "neighbours": {"Y": "6 S (4 at 2.73 and 2 at 2.76 Å) [YS₆ octahedron, angles 82 to 98°]", "Pa": "6 S (2 at 2.60 and 4 at 2.68 Å) [PaS₆ octahedron, angles 82 to 98°]", "S1": "2 Pa at 2.68 Å and 1 Y at 2.76 Å", "S2": "1 Pa at 2.60 Å and 2 Y at 2.73 Å"}, "shortest_distances_of_other_pairs_Å": {"Y–Pa": 3.99}, "lowest_mixture_of_other_formulas": [{"formula": "Pa2S5", "space_group": "C2/c", "share_of_atoms": 0.583, "formation_energy_eV_per_atom": -1.776, "structure_is_from": "Alexandria"}, {"formula": "Y2S3", "space_group": "Pnma", "share_of_atoms": 0.417, "formation_energy_eV_per_atom": -2.427, "structure_is_from": "the Materials Project"}], "energy_above_that_mixture_meV_per_atom": 53}, "notes_on_the_results": {"notes": ["Through its 6 S, Y shares edges with 2 Y and 4 Pa. Through its 6 S, Pa shares edges with 4 Y and 2 Pa.", "The strongest bonds, judged by their lengths, form layers, and the shortest contact between those is S–S at 3.79 Å.", "The formation energy is relative to hcp Y (ferromagnetic in r²SCAN+rVV10, unlike the real metal; the moments lower that metal by about 40 meV per Y atom), tetragonal Pa and orthorhombic S₈.", "The Y₂S₃ in the mixture lies 10 meV per atom below a measured form, which is in space group P2_1/m (COD 4030479).", "No moments survive from a start with parallel spins.", "The band gap is direct, at the zone-boundary point k = (1, 0, −0.5). Here k is in the reciprocal axes of the conventional cell."]}, "run_times": {"relaxation_and_ground_state": ["The learned potential PET-MAD, first guess at the structure, which DFT may not use (6 atoms): 9 s on 4 vCPUs (Intel Xeon).", "r²SCAN+rVV10 single point, 2 runs (6 atoms): 6 s (45 k-points) and 15 s (48 k-points, spin-polarised) on 4 vCPUs (Intel Xeon).", "r²SCAN+rVV10 relaxation, 2 runs (6 atoms): 14 s (60 k-points, 2 steps) and 25 s (48 k-points, 9 steps) on 4 vCPUs (Intel Xeon).", "r²SCAN+rVV10 relaxation (6 atoms, 240 k-points, 2 steps): 5 s on 16 vCPUs (AMD EPYC).", "r²SCAN+rVV10 single point with band energies, 3 runs (6 atoms, 60 k-points): from 11 s (bands at 17 k-points) to 24 s (bands at 126 k-points) on 4 vCPUs (Intel Xeon), summing to 46 s.", "r²SCAN+rVV10+SOC single point with band energies, 2 runs (6 atoms, 45 k-points): 7 s (bands at 11 k-points) and 7 s (with a search for the band edges over many further k-points) on 16 vCPUs (Intel Xeon).", "Together these used 13 vCPU-minutes."]}}